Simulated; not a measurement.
{"formula": "Na5LaMo4O16", "space_group": "I4_1/a", "property": "elastic stiffness", "method": {"name": "r²SCAN, from the stresses under strains of about 1% with the atoms relaxed, at 0 K", "program": "dft", "known_error": "In our tests of r²SCAN on semiconductors and insulators without moments, the bulk modulus was typically 6% from the measured one (167 crystals), and the shear modulus 4%, mostly too high (57)."}, "notes": ["The constants are the independent ones, in Voigt's notation, with x along a and y in the plane of a and b.", "The first three moduli are a polycrystal's, as Hill's means of Reuss's and Voigt's bounds, and they give the sound speeds and the Debye temperature. The hydrostatic bulk modulus is a single crystal's, in the limit of zero pressure. The minimum conductivity is Cahill's estimate of what vibrations alone would carry in the same solid fully disordered, at high temperature, and isn't the crystal's.", "An elastically stable crystal can still have unstable vibrations.", "The remaining notes are on the crystal's structure and ground state.", "In a wide-gap oxide of Ti, V, Nb, Ta, Mo or W, the gap in r²SCAN is typically 0 to 15% below the measured edge of absorption, by our tests."], "values": {"bulk_modulus_GPa": 51.4, "shear_modulus_GPa": 21.0, "young_modulus_GPa": 55.5, "poisson_ratio": 0.32, "elastically_stable": true, "elastic_constants_GPa": {"C11": 82.0, "C12": 32.6, "C13": 38.2, "C33": 80.4, "C44": 21.5, "C66": 18.5, "C16": -4.6}, "density_g_per_cm3": 3.85, "hydrostatic_bulk_modulus_GPa": 51.4, "bulk_modulus_bounds_GPa": [51.4, 51.4], "shear_modulus_bounds_GPa": [20.7, 21.3], "universal_anisotropy_index": 0.14, "bulk_over_shear_modulus": 2.44, "young_moduli_along_x_y_z_GPa": [58.8, 58.8, 54.9], "linear_compressibilities_along_x_y_z_per_TPa": [6.7, 6.7, 6.07], "longitudinal_sound_speed_km_per_s": 4.54, "transverse_sound_speed_km_per_s": 2.34, "mean_sound_speed_km_per_s": 2.62, "debye_temperature_K": 317, "minimum_lattice_thermal_conductivity_W_per_m_K": 0.85}, "structure": {"origin_choice": 2, "cell": {"a": 11.581, "c": 11.5}, "sites": [["Na", "4a", 0, 0.25, 0.125], ["Na", "16f", 0.1237, 0.0456, 0.84], ["La", "4b", 0, 0.25, 0.625], ["Mo", "16f", 0.0972, 0.0707, 0.3564], ["O", "16f", 0.0274, 0.3986, 0.2732], ["O", "16f", 0.0601, 0.3665, 0.7976], ["O", "16f", 0.0875, 0.4372, 0.5646], ["O", "16f", 0.1797, 0.4661, 0.987]], "relaxed_in": "r²SCAN", "starting_structure": "a calculated one from the Materials Project"}, "ground_state": {"method": "r²SCAN", "program": "dft", "energy_above_hull_meV_per_atom": 6, "magnetic_order": "none"}, "run_times": {"this_property": ["r²SCAN relaxation in a fixed cell for the elastic constants, 5 runs (52 atoms, 3×3×3 k-mesh): from 25 s (3 steps) to 84 s (5 steps) on 16 vCPUs (Intel Xeon), summing to 4.7 min."]}}